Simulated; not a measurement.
{"formula": "CaCo2As2", "space_group": "I4/mmm", "property": "magnetocrystalline anisotropy and orbital moments", "method": {"name": "r²SCAN with spin–orbit coupling, in the projected form, by second variation, summed by tetrahedra", "program": "dft", "known_error": "On 20 ferromagnetic metals in our tests, given their measured structures and orders, it had the measured easy direction for 16 and the anisotropy constant within a factor of two for 10, but another order can reverse its sign. r²SCAN has no unique form for spins that can tilt. On 60 random magnets with small cells, in the DFT code but with smearing, older PAW data and coarser k-meshes, the spin–orbit part in its multicollinear form, which we trust less, differed from the projected form's by a median of 21%, and had the other sign for 6. In the projected form, second variation came within 10% of self-consistent runs for 56 of the 58 of those that had both."}, "notes": ["The anisotropy is for 0 K, and includes the dipolar energy. We haven't tested the orbital moments against measurements.", "The remaining notes are on the crystal's structure and ground state.", "r²SCAN puts the magnetic metals Cr, Fe and Co too low in energy beside many of their compounds, so one that has been made can seem unstable, most of all where that element is among its competing phases.", "r²SCAN can give a metal moments that are too large, or that the real one lacks, and can choose the wrong order."], "structure": {"cell": {"a": 4.009, "c": 10.078}, "sites": [["Ca", "2a", 0, 0, 0], ["Co", "4d", 0, 0.5, 0.25], ["As", "4e", 0, 0, 0.3637]], "relaxed_in": "r²SCAN", "starting_structure": "a calculated one from the Materials Project"}, "values": {"anisotropy_constant_MJ_per_m3": -0.3, "anisotropy_energy_meV_per_magnetic_atom": -0.077, "easy_plane_at_right_angles_to": "c", "direction_is_clear_of_the_k_point_error": true, "field_that_turns_it_out_of_the_plane_T": 3.2, "spin_magnetisation_T": 0.24, "orbital_moments_μB": {"spins along c": {"Co": 0.035}, "spins along a": {"Co": 0.028}}}, "measured": ["The measured direction of the moments is along c, on a single crystal (quoted by Goetsch et al., arXiv:1211.3705, 2012).", "A measured direction is that of the real order, which may not be the calculated one, and can change with temperature."], "ground_state": {"method": "r²SCAN", "program": "dft", "energy_above_hull_meV_per_atom": 1, "magnetic_order": "ferromagnetic"}, "notes_on_the_results": {"notes": ["Spin–orbit coupling is added to the collinear state by second variation. In r²SCAN the spin moments within atomic spheres are Co 0.86 μB.", "The spins lie in the plane at right angles to c. Along c they cost 0.077 meV per magnetic atom more, so K = −0.303 MJ/m³, to within about 0.007 from the k-points and how they are summed.", "In meV per magnetic atom, the energy along a less that along c is made of −0.071 from spin–orbit coupling in second variation with smearing, −0.001 from removing the smearing and −0.004 from the dipolar fields between the atoms (without a sample's shape). Half the change in each element's spin–orbit energy is Ca −0.002, Co −0.097, As +0.030. That splits what two elements cause together equally between them, and would add up to the first part if second order were exact.", "Orbital moments are means over a site's atoms, projected on orthogonalised (Löwdin) atomic orbitals, in second variation, and positive where parallel to the atom's spin.", "As a magnet it has no easy axis, and so no magnetic hardness.", "The dipolar part is summed over the spin density of the run without spin–orbit coupling. It leaves out each atom's field on itself, taking an atom to be all the points that lie nearest to it.", "In its projected form, r²SCAN sees the spin density only along the direction that is being tested, so a tilt of the spins away from that direction has no exchange field.", "The finest k-mesh has 4,096 points. The directions' energies are summed on it by tetrahedra, which have no smearing but converge more slowly with the k-mesh. The density, the spin and orbital moments and the elements' shares have a Gaussian smearing of 0.1 eV. The PAW data and the cutoff, of 561 eV, are the defaults of the DFT code."]}, "run_times": {"this_property": ["r²SCAN single point (5 atoms, 512 k-points, spin-polarised): 35 s on 4 vCPUs (Intel Xeon).", "NumPy and SciPy, dipolar sum over the spin density: 7 s on 4 vCPUs (Intel Xeon).", "r²SCAN single point with force-theorem magnetic anisotropy, continued from the converged state, 2 runs (5 atoms, 512 k-points, spin-polarised): 1.8 min and 5.0 min (4,096-point k-mesh for the non-self-consistent bands) on 4 vCPUs (Intel Xeon).", "Together these used 30 vCPU-minutes."]}}